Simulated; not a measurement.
{"formula": "Sc3Si5", "space_group": "P-62m", "property": "relaxed structure and formation energy", "method": {"name": "r²SCAN", "program": "dft", "known_error": "On alloys and other crystals with few anions or none in our tests, it missed measured formation enthalpies by 0.05 eV per atom and volumes by 1.5% on average. Its competing phases and elements may have used any of our builds. Put on one zero, their energies agreed within 0.13 meV per atom in nine of ten, but about one magnetic run in fifty ended in another state."}, "notes": ["A learned potential took the relaxation's first steps, and DFT finished it. No distortion of lower symmetry was looked for, except any that an order of spins or orbitals brings, so the crystal may be unstable against one.", "The hull is built from a list of measured and predicted phases of these elements, in the same method. Most of those were relaxed by a learned potential and then loosely by DFT, which in a few left the potential's cell as it was.", "In our tests the cohesive energies of 22 transition metals missed by 0.4 eV per atom on average, and a compound carries its elements' errors in proportion.", "The states at the Fermi level are averaged over about 0.1 eV.", "A label such as Si1 counts that element's sites, in the structure's order.", "The formation energy is relative to hcp Sc (ferromagnetic in r²SCAN, unlike the real metal; the moments lower that metal by about 40 meV per Sc atom) and diamond Si."], "structure": {"cell": {"a": 6.302, "c": 3.884}, "sites": [["Sc", "3f", 0.3595, 0, 0], ["Si", "2d", "1/3", "2/3", 0.5], ["Si", "3g", 0.7475, 0, 0.5]], "relaxed_in": "r²SCAN", "before_relaxation": {"source": "a calculated one, made by putting other elements into a structure from the Materials Project or the Crystallography Open Database and relaxing it with the learned potential PET-OMat", "space_group": "P-62m", "cell": {"a": 6.358, "c": 3.865}, "sites": [["Sc", "3f", 0.3569, 0, 0], ["Si", "2d", "1/3", "2/3", 0.5], ["Si", "3g", 0.745, 0, 0.5]]}}, "values": {"formation_energy_eV_per_atom": -0.627, "energy_above_hull_meV_per_atom": 26, "cohesive_energy_eV_per_atom": 5.05, "band_gap_eV": 0.0, "states_at_fermi_level_per_eV_per_atom": 0.4, "unenhanced_sommerfeld_coefficient_mJ_per_K2_per_mol_of_atoms": 0.94, "density_g_per_cm3": 3.42, "volume_Å3_per_atom": 16.7, "magnetic_order": "none", "dimensions_of_bonding": 3, "is_polar": false, "nearest_neighbours_Å": {"Si–Si": 2.4, "Sc–Si": 2.8}, "neighbours": {"Sc": "10 Si (8 at 2.80 and 2 at 3.12 Å) and 4 Sc at 3.50 Å", "Si1": "3 Si at 2.40 Å and 6 Sc at 2.80 Å", "Si2": "4 Si (2 at 2.40 and 2 at 2.76 Å, the nearest two 99° apart) and 6 Sc (4 at 2.80 and 2 at 3.12 Å)"}, "lowest_mixture_of_other_formulas": [{"formula": "ScSi", "space_group": "Cmcm", "share_of_atoms": 0.75, "formation_energy_eV_per_atom": -0.87, "structure_is_from": "the Materials Project"}, {"formula": "Si", "share_of_atoms": 0.25}], "energy_above_that_mixture_meV_per_atom": 26}, "measured": ["Measured on Sc3Si5 (AlB2 type, P6/mmm): formation enthalpy -569 kJ/mol (298 K)."], "notes_on_the_results": {"notes": ["Another structure of this formula, one from Alexandria in space group Fdd2, lies 5 meV per atom above the crystal, which counts as a tie, and its volume is about 2% larger.", "No lower state came from starting with parallel spins."]}, "run_times": {"relaxation_and_ground_state": ["r²SCAN single point, 5 runs (8 atoms): from 6 s (324 k-points, light settings) to 20 s (832 k-points) on 4 vCPUs, summing to 53 s.", "r²SCAN relaxation (8 atoms, 360 k-points, 5 steps): 13 s on 4 vCPUs (Intel Xeon 6975P-C).", "r²SCAN single point with band energies (8 atoms, 490 k-points, bands at 168 k-points): 17 s on 4 vCPUs (Intel Xeon 6975P-C).", "Together these used 5.5 vCPU-minutes."]}}